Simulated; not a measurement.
{"formula": "Hf3Pd7", "space_group": "C2/m", "property": "orbital make-up of the electronic states", "method": {"name": "r²SCAN, with Löwdin's projections of the states", "program": "our DFT code", "known_error": "In our tests on 61 crystals, our DFT code and VASP agreed within 0.05 eV on a centre and 1 point on a share nine times in ten, but another choice of orbitals often changes a share by 10 to 60% of itself, and typically moves a centre by 0.1 eV, or by 0.3 for an early metal's d and 0.7 for a metal's p."}, "notes": ["Our DFT code projects the states on free atoms' orbitals, made orthogonal by Löwdin's method, and our own script averages over energy, so counts and shares are approximate.", "A shell's centre is the mean energy of the middle 80% of its filled states, over all its element's atoms, and its marks are the means around their 10% and 90% points. Its count includes its share of the bonds, so a formally empty shell has one too.", "Energies are from the Fermi level, and states are counted down to −12 eV, or −17 for Hf 5d. A shell may have gaps between its marks, so its centre is a mean and needn't be a level. Weight in a distant band can pull a mark far out, and the centre too.", "Densities of states are of both spins, and are converged to about 5%, except beside narrow peaks and in dips. Those at the Fermi level are averaged over about 0.1 eV, so beside a steep edge they take in its tail.", "The rest of the states lies in shells that aren't named, such as most elements' outer s, or in no orbital, as between the atoms. Most metals' empty p shells aren't projected on, so their neighbours' counts and shares take in part of that weight.", "These states are calculated without spin–orbit coupling, which would split Hf 5d."], "caution": "The crystal's structure or ground state is in some doubt; see the notes after the results.", "structure": {"cell": {"a": 14.679, "b": 4.015, "c": 5.67, "beta": 102.93}, "sites": [["Hf", "2a", 0, 0, 0], ["Hf", "4i", 0.191, 0, 0.6274], ["Pd", "2c", 0, 0, 0.5], ["Pd", "4i", 0.2001, 0, 0.1225], ["Pd", "4i", 0.3987, 0, 0.6903], ["Pd", "4i", 0.4038, 0, 0.1946]], "relaxed_in": "r²SCAN", "starting_structure": "a calculated one from the Alexandria database"}, "values": {"filled_shells": {"Hf 5d": {"electrons_per_atom": 2.8, "centre_eV": -3.52, "lower_mark_eV": -5.8, "upper_mark_eV": -0.7}, "Pd 4d": {"electrons_per_atom": 9.2, "centre_eV": -3.97, "lower_mark_eV": -5.6, "upper_mark_eV": -2.2}}, "states_at_the_fermi_level_per_eV_per_atom": 0.49, "mean_states_per_eV_per_atom_in_ranges_from_the_fermi_level": {"−1.5 to 0 eV": 0.3, "−0.3 to 0 eV": 0.26, "0 to 0.3 eV": 0.52, "0 to 1.5 eV": 0.85}, "shares_at_the_fermi_level_percent": {"Hf 5d": 54, "Pd 4d": 27, "the rest": 19}, "states_at_the_fermi_level_per_eV_per_atom_of_its_element": {"Hf 5d": 0.87, "Pd 4d": 0.19}}, "ground_state": {"method": "r²SCAN", "program": "our DFT code", "energy_above_hull_meV_per_atom": 52, "magnetic_order": "none"}, "notes_on_the_results": {"notes": ["Within 1.5 eV of the Fermi level the density of states, per eV and atom and averaged over about 0.1 eV, is highest (1.22) at +0.95 eV. It stays above half of that from +0.43 to +1.48 eV. Within 1.5 eV of the Fermi level it is lowest (0.20) at −0.20 eV.", "The remaining notes are on the crystal's structure and ground state.", "Learned potentials relaxed some other structures of this formula and put them higher, and DFT didn't calculate them, so one may still be lower."]}, "run_times": {"this_property": ["Our DFT code, r²SCAN single point with density of states (10 atoms, 567 k-points, 3,468-point k-mesh for the density of states): 2.3 min on 16 vCPUs (Intel Xeon)."]}}